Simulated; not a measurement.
{"formula": "SrZnIn2", "space_group": "Cmcm", "property": "plasma frequency and Fermi velocity", "method": {"name": "r²SCAN", "program": "The DFT code and BoltzTraP2 26.3.1", "known_error": "In our tests on 28 metals, its plasma frequencies missed the measured ones by 13% in the median and were mostly too high, most of all in the magnets Fe and FeSn, at 1.7 and 2.6 times the measured."}, "notes": ["BoltzTraP2 interpolated the bands from 1224 irreducible k-points. The sums over the Fermi surface are at 300 K, without spin–orbit coupling. The plasma frequency is Drude's, unscreened. All electrons are taken to have one mean free path λ, which isn't calculated. Correlations that make electrons heavier are left out."], "values": {"plasma_frequency_eV": 4.99, "rms_fermi_velocity_1e5_m_per_s": 8.19, "resistivity_times_mean_free_path_1e-16_ohm_m2": 16.9, "lowest_plasma_frequency_eV": 3.43, "highest_plasma_frequency_eV": 5.9, "resistivity_times_mean_free_path_along_best_axis_1e-16_ohm_m2": 12.4, "resistivity_times_mean_free_path_along_worst_axis_1e-16_ohm_m2": 34.5}, "structure": {"cell": {"a": 4.416, "b": 20.328, "c": 4.727}, "sites": [["Sr", "4c", 0, 0.11, 0.25], ["Zn", "4c", 0, 0.331, 0.25], ["In", "4c", 0, 0.4627, 0.25], ["In", "4c", 0, 0.7478, 0.25]], "relaxed_in": "r²SCAN", "starting_structure": "a calculated one from the Alexandria database"}, "ground_state": {"method": "r²SCAN", "program": "dft", "energy_above_hull_meV_per_atom": 46, "magnetic_order": "none"}, "notes_on_the_results": {"notes": ["The plasma frequency is 5.90 eV along a, 5.30 along c and 3.43 along b, with a root mean square of 4.99. On their own k-mesh, these sums have 0.38 states per eV and atom at the Fermi level.", "The resistivity times λ is 12.4 × 10⁻¹⁶ Ω m² along a, 14.8 along c and 34.5 along b, with a harmonic mean of 16.9."]}, "run_times": {"this_property": ["r²SCAN single point with band energies (8 atoms, 200 k-points, bands at 79 k-points): 23 s on 4 vCPUs (AMD EPYC).", "r²SCAN single point with band energies, 6 runs (8 atoms, 200 k-points): from 13 s (bands at 192 k-points) to 25 s (bands at 1,224 k-points) on 16 vCPUs (AMD EPYC), summing to 1.8 min.", "BoltzTraP2, band interpolation and Boltzmann transport, 4 runs (8 atoms, 6 bands): from 6 s (79 irreducible k-points) to 13 s (1,224 irreducible k-points) on 4 vCPUs (AMD EPYC), summing to 36 s.", "Together these used 32 vCPU-minutes."]}}